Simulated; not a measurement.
{"formula": "WNi2Pt6", "space_group": "C2/m", "property": "relaxed structure and formation energy", "method": {"name": "r²SCAN", "program": "our DFT code", "known_error": "On alloys and other crystals with few anions or none in our tests, it missed measured formation enthalpies by 0.05 eV per atom and volumes by 1.5% on average. Its competing phases and elements may have used any of our builds. Put on one zero, their energies agreed within 0.13 meV per atom in nine of ten, but about one magnetic run in fifty ended in another state."}, "notes": ["A learned potential took the relaxation's first steps, and DFT finished it. No distortion of lower symmetry was looked for, except any that an order of spins or orbitals brings, so the crystal may be unstable against one.", "The values with spin–orbit coupling rest on a further run, with no atom moved. All the others leave it out. In our tests on six compounds, our DFT code and VASP differed by 0.01 eV per atom on average in the coupling's effect on the formation energy.", "The hull is built from a list of measured and predicted phases of these elements, in the same method. Most of those were relaxed by a learned potential and then loosely by DFT, which in a few left the potential's cell as it was.", "In our tests the cohesive energies of 22 transition metals missed by 0.4 eV per atom on average, and a compound carries its elements' errors in proportion.", "The states at the Fermi level are averaged over about 0.1 eV.", "A label such as Pt1 counts that element's sites, in the structure's order.", "The formation energy is relative to bcc W, ferromagnetic fcc Ni and fcc Pt.", "Our list of phases has no other structure of this formula, so none was compared."], "values": {"formation_energy_eV_per_atom": -0.182, "energy_above_hull_meV_per_atom": 30, "cohesive_energy_eV_per_atom": 5.89, "band_gap_eV": 0.0, "states_at_fermi_level_per_eV_per_atom": 0.82, "unenhanced_sommerfeld_coefficient_mJ_per_K2_per_mol_of_atoms": 1.93, "density_g_per_cm3": 19.02, "volume_Å3_per_atom": 14.27, "magnetic_order": "none", "formation_energy_with_spin_orbit_eV_per_atom": -0.171, "band_gap_with_spin_orbit_eV": 0.0, "states_at_fermi_level_with_spin_orbit_per_eV_per_atom": 0.77, "dimensions_of_bonding": 3, "is_polar": false, "nearest_neighbours_Å": {"Ni–Pt": 2.64, "W–Pt": 2.64, "Pt–Pt": 2.69}, "neighbours": {"W": "8 Pt (2 at 2.64, 4 at 2.70 and 2 at 2.73 Å) and 4 Ni at 2.66 Å [cuboctahedron]", "Ni": "10 Pt at 2.64 to 2.79 Å and 2 W at 2.66 Å [cuboctahedron]", "Pt1": "1 W at 2.64 Å, 3 Ni (2 at 2.67 and 1 at 2.79 Å) and 8 Pt at 2.69 to 2.92 Å [cuboctahedron]", "Pt2": "9 Pt at 2.71 to 2.78 Å and 3 Ni (1 at 2.77 and 2 at 2.78 Å) [cuboctahedron]", "Pt3": "4 Ni (1 at 2.64, 1 at 2.65 and 2 at 2.76 Å), 5 Pt (4 at 2.69 and 1 at 2.78 Å) and 3 W (2 at 2.70 and 1 at 2.73 Å) [cuboctahedron]"}, "shortest_distances_of_other_pairs_Å": {"Ni–Ni": 3.69, "W–W": 3.83}, "lowest_mixture_of_other_formulas": [{"formula": "WPt4", "space_group": "I4/m", "share_of_atoms": 0.556, "formation_energy_eV_per_atom": -0.276, "structure_is_by_analogy": true}, {"formula": "NiPt", "space_group": "P4/mmm", "share_of_atoms": 0.444, "formation_energy_eV_per_atom": -0.132, "structure_is_from": "the Materials Project"}], "energy_above_that_mixture_meV_per_atom": 30}, "structure": {"cell": {"a": 8.623, "b": 3.835, "c": 8.193, "beta": 108.48}, "sites": [["W", "2a", 0, 0, 0], ["Ni", "4i", 0.3423, 0, 0.7866], ["Pt", "4i", 0.0011, 0, 0.6785], ["Pt", "4i", 0.3327, 0, 0.4455], ["Pt", "4i", 0.3342, 0, 0.1063]], "relaxed_in": "r²SCAN", "before_relaxation": {"source": "a calculated one from the Alexandria database", "space_group": "C2/m", "cell": {"a": 8.703, "b": 3.87, "c": 8.269, "beta": 108.39}, "sites": [["W", "2a", 0, 0, 0], ["Ni", "4i", 0.342, 0, 0.7864], ["Pt", "4i", 0.0007, 0, 0.6783], ["Pt", "4i", 0.3328, 0, 0.4453], ["Pt", "4i", 0.3341, 0, 0.1063]]}}, "notes_on_the_results": {"notes": ["No lower state came from starting with parallel or opposed spins."]}, "run_times": {"relaxation_and_ground_state": ["The learned potential PET-OMat, first guess at the structure, which DFT may not use (9 atoms): 9 s on 4 vCPUs (AMD EPYC).", "Our DFT code, r²SCAN single point, 3 runs (9 atoms): from 13 s (72 k-points, spin-polarised) to 20 s (384 k-points, light settings) on 4 vCPUs (AMD EPYC), summing to 50 s.", "Our DFT code, r²SCAN single point, 18 runs: from 10 s (9 atoms, 400 k-points, spin-polarised, light settings) to 46 s (18 atoms, 192 k-points, spin-polarised, light settings) on 16 vCPUs (AMD EPYC), summing to 5.6 min.", "Our DFT code, r²SCAN relaxation (9 atoms, 300 k-points, 5 steps): 13 s on 16 vCPUs (AMD EPYC).", "Our DFT code, r²SCAN single point with band energies (9 atoms, 400 k-points, bands at 482 k-points): 17 s on 16 vCPUs (AMD EPYC).", "Our DFT code, r²SCAN single point with density of states (9 atoms, 144 k-points, 1,152-point k-mesh for the density of states): 13 s on 16 vCPUs (AMD EPYC).", "Our DFT code, r²SCAN+SOC single point with density of states (9 atoms, 144 k-points, 1,152-point k-mesh for the density of states): 44 s on 16 vCPUs (AMD EPYC).", "Together these used 1.9 vCPU-hours."]}}